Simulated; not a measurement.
{"formula": "TiCuGa", "space_group": "P-6m2", "property": "Bader charges", "method": {"name": "r²SCAN, with Bader's analysis of the density", "program": "our DFT code", "known_error": "In our tests on over 100 crystals, our DFT code's and VASP's mean charges of an element differed by 0.01 e in the median, and by about 0.3 e at most, in perchlorates, where our DFT code's match a calculation with all the electrons."}, "notes": ["A Bader charge is not an oxidation state: in a salt it's usually smaller, and in an alloy it also counts how the atoms share the space.", "Our own script averages the atoms' charges, and gives any maximum of the density on a bond between two like atoms of a non-metal or metalloid to those atoms.", "Electrons between the atoms, as in an electride, count as an atom's unless the density has a maximum there."], "caution": "The crystal's structure or ground state is in some doubt; see the notes after the results.", "values": {"mean_charges_e": {"Ti": 1.28, "Cu": -0.69, "Ga": -0.59}, "mean_basin_volumes_Å3": {"Ti": 11.0, "Cu": 15.3, "Ga": 16.8}}, "structure": {"cell": {"a": 4.146, "c": 2.897}, "sites": [["Ti", "1a", 0, 0, 0], ["Cu", "1d", "1/3", "2/3", 0.5], ["Ga", "1f", "2/3", "1/3", 0.5]], "relaxed_in": "r²SCAN", "starting_structure": "a calculated one from the Alexandria database"}, "ground_state": {"method": "r²SCAN", "program": "our DFT code", "energy_above_hull_meV_per_atom": 8, "magnetic_order": "antiferromagnetic"}, "notes_on_the_results": {"notes": ["The remaining notes are on the crystal's structure and ground state.", "The crystal lies 8 meV per atom above another structure of this formula, one built by analogy with a form of HfCuGa, in space group P6_3/mmc.", "DFT often gives a metal weak moments that the real one lacks, so this one's may not be real."]}, "run_times": {"this_property": ["Our DFT code, r²SCAN single point with Bader charges (6 atoms, 2,944 k-points, spin-polarised): 78 s on 16 vCPUs (AMD EPYC)."]}}